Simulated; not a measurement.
{"formula": "CoTaTe2", "space_group": "P2_1/c", "property": "optical response and colour of a metal", "method": {"name": "r²SCAN+rVV10", "program": "dft", "known_error": "In our tests on 21 metals, its reflectance near 633 nm missed the measured one by 4 percentage points in the median, but by 19 to 28 in copper, TiN and AuAl₂, and in an earlier test by 38 in VN."}, "notes": ["The spectrum is that of independent particles, without local fields or spin–orbit coupling. The free electrons' damping isn't calculated, but taken as 0.1 eV. The transitions between bands are smeared by 0.1 eV, and their lifetimes, which would smooth peaks and dips, are left out.", "A reflectance is a flat surface's at normal incidence, and the colour is that of its mirror reflection in daylight. They and ε are means over polarisations. The film is free-standing and has that mean ε, and the sunlight is AM1.5G. The sphere is far smaller than the wavelength, and a value for a range is a mean over photon energy.", "These are the figures of the magnetic order that is given, and can change much with that order. The plasma energy and colour can be far off if the moments are false. Local fields would change ε most for light polarised perpendicular to its layers.", "The remaining notes are on the crystal's structure and ground state.", "A real form can lie above another if it is made at high pressure or temperature. DFT can also misrank two forms, as r²SCAN puts rutile above anatase, and hcp Co above bcc.", "r²SCAN+rVV10 can give a metal moments that are too large, or that the real one lacks, and can choose the wrong order."], "caution": "Some of these results are doubtful; see the notes after them.", "values": {"unscreened_plasma_energy_of_free_electrons_eV": null, "polarisation_of_plasmon_and_onset": "none, as they are those of the mean ε", "lowest_plasmon_eV": null, "interband_onset_eV": null, "reflectance_percent": {"450 nm": 43, "550 nm": 41, "633 nm": 43, "650 nm": 42}, "permittivity_at_633_nm": {"ε1": 8.8, "ε2": 14}, "interband_ε2": {"0.5 eV": 25, "0.75 eV": 23, "1 eV": 18, "1.25 eV": 15, "1.5 eV": 16, "2 eV": 14, "3 eV": 12, "5 eV": 9.6}, "colour_CIELAB": {"L*": 70, "a*": 1, "b*": -1, "C*": 2}, "sunlight_absorbed_by_an_opaque_piece_percent": 56, "daylight_through_a_10_nm_film_percent": 32, "width_of_hyperbolic_range_eV": 0.0, "absorption_of_a_small_sphere_in_water_um2_per_um3": {"400 to 700 nm": 11, "700 to 1350 nm": 4.3}, "mean_interband_ε2_from_800_to_2500_nm": 19}, "structure": {"cell": {"a": 8.257, "b": 6.297, "c": 7.77, "beta": 115.24}, "sites": [["Co", "4e", 0.1028, 0.1518, 0.0594], ["Ta", "4e", 0.0154, 0.525, 0.8114], ["Te", "4e", 0.2276, 0.7442, 0.6453], ["Te", "4e", 0.3103, 0.25, 0.9055]], "relaxed_in": "r²SCAN+rVV10", "starting_structure": "a measured one from the Crystallography Open Database"}, "ground_state": {"method": "r²SCAN+rVV10", "program": "dft", "energy_above_hull_meV_per_atom": 83, "magnetic_order": "antiferromagnetic"}, "notes_on_the_results": {"notes": ["In this method it is a semimetal, whose few free carriers depend on how the Fermi level is smeared. Their plasma energy comes out about 0.6 eV (0.6 at 6° from a, 0.6 along b and 0.5 nearly perpendicular to the ab plane), which is too rough to count as a value, and the plasmon gets none either.", "Up to 8 eV, the mean ε₂ of the transitions between bands has a local peak of 25 at 0.6 eV. It is already over 1 at 0.3 eV, the lowest energy that is looked at, so no onset is given.", "At 633 nm, by axis, ε is 5.7 + 17i along b, 10 + 13i at 15° from a and 11 + 13i at 40° from c. Depending on the polarisation, the reflectance runs from 33 to 48%, a contrast of 15 points.", "The absorption of a small sphere of it in water has no strong, clear peak between 0.5 and 5 eV, but rises to 44 μm² per μm³ by 5 eV. The sphere's plasmon needs ε₁ near −3.5 and a small ε₂.", "From 5.31 eV to 7.20 eV, ε₁ is negative for one polarisation and positive for another, and that is the widest of several such stretches. But to count as hyperbolic it has to be larger in size than ε₂ in both, and no such range is 0.05 eV wide. Within that stretch it comes nearest at 6.12 eV, where ε is −1.2 + 7.0i along b and 1.6 + 9.5i at 3° from a.", "The remaining notes are on the crystal's structure and ground state.", "The crystal lies 83 meV per atom above another structure of this formula, one from Alexandria in space group P3m1.", "Against the structure on which the magnetic orders were first compared, the lowest one's relaxation strains the crystal by up to 1.5% and shifts atoms by up to 0.06 Å."]}, "run_times": {"this_property": ["r²SCAN+rVV10 single point with independent-particle optics (16 atoms, 256 k-points, 143 empty bands, spin-polarised): 8.4 h on 16 vCPUs (AMD EPYC)."]}}